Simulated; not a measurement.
{"formula": "InTeS", "space_group": "P2_1/c", "property": "electronic permittivity and Born charges", "method": {"name": "HSE06 perturbation theory, with the ions held, on the structure from r²SCAN+rVV10", "program": "dft", "known_error": "In our tests of HSE06 on 19 crystals without moments, the electronic permittivity was typically 2% from the measured one, and at worst 35% too low."}, "notes": ["Those differ slightly, which adds to the error of any difference between the runs, and can by itself fail a check.", "The structure's stability wasn't tested in HSE06.", "The values leave out spin–orbit coupling."], "caution": "Some of these results are doubtful; see the notes after them.", "structure": {"cell": {"a": 7.084, "b": 5.665, "c": 8.256, "beta": 90.53}, "sites": [["In", "4e", 0.1486, 0.1935, 0.3741], ["Te", "4e", 0.4785, 0.684, 0.6165], ["S", "4e", 0.0533, 0.7498, 0.8772]], "relaxed_in": "r²SCAN+rVV10", "starting_structure": "a calculated one from the Alexandria database"}, "values": {"electronic_permittivity": null, "refractive_index": null, "principal_refractive_indices": null, "birefringence": null, "reflectance_below_the_gap": null, "electronic_polarisability_Å3_per_formula_unit": null, "electronic_permittivity_tensor": null, "born_charges_e": null}, "ground_state": {"method": "r²SCAN+rVV10", "program": "dft", "energy_above_hull_meV_per_atom": 58, "magnetic_order": "none"}, "notes_on_the_results": {"notes": ["The numbers that follow are only as calculated, and are too unsure to count as results. The response to a field didn't converge with the k-points of our usual mesh, and no finer one was run.", "Electronic permittivity ε∞, with the ions held: 9.61 along b, and from 7.85 to 9.60 in the plane of a and c, with a mean of 9.02. Well below the gap and above the vibrations, the mean gives a refractive index of 3.003, and the birefringence is 0.298.", "Born charges in e, as means over directions: In +3.29 (principal values +2.86, +3.10 and +3.93), Te −0.75 (principal values −2.28, −1.17 and +1.21), S −2.55 (principal values −2.96, −2.79 and −1.90).", "Where the gap without exact exchange is narrow or closed, as it is here, HSE06's electronic permittivity can be far off.", "The remaining notes are on the crystal's structure and ground state.", "In r²SCAN+rVV10, a gap as narrow as this crystal's is often half the real one, or less."]}, "run_times": {"this_property": ["HSE06 single point (12 atoms, 24 k-points): 23 s on 16 vCPUs (AMD EPYC).", "HSE06 DFPT permittivity and Born charges with their ground state (12 atoms, 24 k-points): 14 min on 32 vCPUs (AMD EPYC).", "r²SCAN DFPT permittivity and Born charges with their ground state (12 atoms, 24 k-points): 88 s on 16 vCPUs (AMD EPYC).", "r²SCAN DFPT permittivity and Born charges with their ground state (12 atoms, 120 k-points, further k-points of its own for the field's response): 8.1 min on 4 vCPUs (Intel Xeon 6975P-C).", "Together these used 8.3 vCPU-hours."]}}